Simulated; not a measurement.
{"series": "Capture at the (-1/-2) level of defects on a site of Sn in rutile SnO₂", "what_changes": "the atom that is put in", "about": "These values are gathered from the members' own records, and the series may have further members that aren't given here. A pair of members is compared in the methods that have both. The methods disagree on it if two put it in opposite orders, each by more than any stated margin, and it's otherwise too close to tell if one is within that margin. Signs are counted likewise. A percentage is null where the mean size is within the margin. Agreement between methods doesn't show that they're right.", "quantities": [{"quantity": "the level above the valence band, in eV", "methods_and_checks": ["DFT, in supercells of 120 to 224 sites, with the screened hybrid HSE06, r²SCAN with 1/ε∞ of exact exchange (DD-r²SCAN), the middle-range hybrid HISS and plain r²SCAN. Each has its own band edges and its own curves, along the line between the two charges' minima. A small v is a vacancy. HSE06's levels passed their lab check, missing 55 measured ones, mostly in Si, Ge and GaN, by 0.13 eV on average (10% of the gap), while HISS's and r²SCAN's failed it. HSE06's differences within a host missed by 0.14 eV, nearly their own mean size, its only three in oxides were about 0.4 eV too shallow, and no gate oxide or silicon nitride was checked."], "members": [{"member": "Mg_Sn", "note": "Its own record has further notes.", "HSE06": 1.2, "DD-r²SCAN": 1.88, "HISS": 1.89, "r²SCAN": 0.59}, {"member": "Ca_Sn", "note": "Its own record has further notes.", "HSE06": 1.16, "DD-r²SCAN": 1.82, "HISS": 1.82}, {"member": "Ni_Sn", "note": "Its own record has further notes.", "HSE06": 1.99, "DD-r²SCAN": 2.35, "HISS": 2.22, "r²SCAN": 1.52}, {"member": "Cu_Sn", "note": "It's outside the gap in r²SCAN.", "HSE06": 2.39, "DD-r²SCAN": 2.91, "HISS": 2.61, "r²SCAN": 2.15}, {"member": "Zn_Sn", "note": "Its own record has further notes.", "HSE06": 1.23, "DD-r²SCAN": 1.92, "HISS": 1.93, "r²SCAN": 0.65}, {"member": "Ag_Sn", "note": "It's outside the gap in r²SCAN.", "HSE06": 2.77, "DD-r²SCAN": 3.27, "HISS": 3.12, "r²SCAN": 2.22}, {"member": "Cd_Sn", "HSE06": 1.29, "DD-r²SCAN": 1.72, "HISS": 1.86, "r²SCAN": 0.83}, {"member": "Hg_Sn", "HSE06": 2.16, "DD-r²SCAN": 2.63, "HISS": 2.6, "r²SCAN": 1.58}]}, {"quantity": "the mean of the two charges' relaxation energies, in eV", "methods_and_checks": ["DFT, in supercells of 120 to 224 sites, with the screened hybrid HSE06, r²SCAN with 1/ε∞ of exact exchange (DD-r²SCAN), the middle-range hybrid HISS and plain r²SCAN. Each has its own band edges and its own curves, along the line between the two charges' minima. A small v is a vacancy. These missed their lab check: 20 in HSE06, mostly in GaN, were too large by 0.17 eV on average (53% of their mean), as an offset and not a factor, though changes within a host were good to 28%."], "members": [{"member": "Mg_Sn", "note": "Its own record has further notes. r²SCAN's rests on an extended curve.", "HSE06": 1.03, "DD-r²SCAN": 1.24, "HISS": 1.41, "r²SCAN": 0.39}, {"member": "Ca_Sn", "note": "Its own record has further notes.", "HSE06": 1.04, "DD-r²SCAN": 1.25, "HISS": 1.38, "r²SCAN": 0.34}, {"member": "Ni_Sn", "note": "Its own record has further notes.", "HSE06": 0.72, "HISS": 0.82, "r²SCAN": 0.6}, {"member": "Cu_Sn", "note": "r²SCAN's rests on an extended curve.", "HSE06": 0.84, "DD-r²SCAN": 0.92, "HISS": 0.95, "r²SCAN": 0.71}, {"member": "Zn_Sn", "note": "Its own record has further notes. r²SCAN's rests on an extended curve.", "HSE06": 1.04, "DD-r²SCAN": 1.22, "HISS": 1.41, "r²SCAN": 0.48}, {"member": "Ag_Sn", "note": "r²SCAN's rests on an extended curve.", "DD-r²SCAN": 0.91, "HISS": 0.98, "r²SCAN": 0.77}, {"member": "Cd_Sn", "HSE06": 0.64, "DD-r²SCAN": 0.67, "HISS": 1.17, "r²SCAN": 0.54}, {"member": "Hg_Sn", "HSE06": 0.8, "DD-r²SCAN": 0.85, "r²SCAN": 0.68}]}, {"quantity": "the classical barrier to capturing an electron, in eV, where the level is in the gap and the curves give one under 2.5", "methods_and_checks": ["DFT, in supercells of 120 to 224 sites, with the screened hybrid HSE06, r²SCAN with 1/ε∞ of exact exchange (DD-r²SCAN), the middle-range hybrid HISS and plain r²SCAN. Each has its own band edges and its own curves, along the line between the two charges' minima. A small v is a vacancy. These missed their lab check: half of 16 in HSE06 were 0.12 to 2.3 eV where the measured activation energy is under 0.09, so a high one doesn't show that the real capture is slow."], "members": [{"member": "Mg_Sn", "note": "Its own record has further notes.", "HSE06": 0.03, "HISS": 0.09}, {"member": "Ca_Sn", "note": "Its own record has further notes.", "HSE06": 0.03}, {"member": "Ni_Sn", "note": "Its own record has further notes.", "HSE06": 0.01, "r²SCAN": 0.05}, {"member": "Cu_Sn", "HSE06": 0.04, "DD-r²SCAN": 0.0, "HISS": 0.05}, {"member": "Zn_Sn", "note": "Its own record has further notes.", "HSE06": 0.02, "DD-r²SCAN": 0.09, "HISS": 0.08}, {"member": "Ag_Sn", "DD-r²SCAN": 0.01, "HISS": 0.0}, {"member": "Cd_Sn", "r²SCAN": 0.05}, {"member": "Hg_Sn", "HSE06": 0.01, "DD-r²SCAN": 0.05, "HISS": 0.05, "r²SCAN": 0.09}]}, {"quantity": "the classical barrier to capturing a hole, in eV, where the level is in the gap and the curves give one under 2.5", "methods_and_checks": ["DFT, in supercells of 120 to 224 sites, with the screened hybrid HSE06, r²SCAN with 1/ε∞ of exact exchange (DD-r²SCAN), the middle-range hybrid HISS and plain r²SCAN. Each has its own band edges and its own curves, along the line between the two charges' minima. A small v is a vacancy. These missed their lab check: half of 16 in HSE06 were 0.12 to 2.3 eV where the measured activation energy is under 0.09, so a high one doesn't show that the real capture is slow."], "members": [{"member": "Mg_Sn", "note": "Its own record has further notes. DD-r²SCAN's, HISS's and r²SCAN's rest on an extended curve. In HSE06 the carrier moves to other atoms on the way to the valence band, and the curves follow it.", "HISS": 0.06, "r²SCAN": 0.03}, {"member": "Ca_Sn", "note": "Its own record has further notes. HSE06's, DD-r²SCAN's, HISS's and r²SCAN's rest on an extended curve.", "HSE06": 0.0, "DD-r²SCAN": 0.08, "HISS": 0.05, "r²SCAN": 0.02}, {"member": "Ni_Sn", "note": "Its own record has further notes. r²SCAN's rests on an extended curve."}, {"member": "Cu_Sn"}, {"member": "Zn_Sn", "note": "Its own record has further notes. HSE06's, DD-r²SCAN's, HISS's and r²SCAN's rest on an extended curve.", "HSE06": 0.0, "DD-r²SCAN": 0.09, "HISS": 0.07, "r²SCAN": 0.03}, {"member": "Ag_Sn"}, {"member": "Cd_Sn", "note": "HSE06's, DD-r²SCAN's, HISS's and r²SCAN's rest on an extended curve.", "HISS": 0.06, "r²SCAN": 0.07}, {"member": "Hg_Sn", "note": "HSE06's, DD-r²SCAN's, HISS's and r²SCAN's rest on an extended curve."}]}]}